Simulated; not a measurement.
{"material": "amorphous C₆₅Si₁₇N₁₁H₇ at 2.891 g/cm³", "family": "covalent amorphous films", "design": {"base": "C", "second": "N", "second_percent": 11, "third": "Si", "third_percent": 17, "fourth": "H", "fourth_percent": 7, "packing": 96}, "nominal_atomic_percent": {"C": 65.0, "H": 7.0, "N": 11.0, "Si": 17.0}, "method": "One cell of this glass, which learned potentials quenched from the melt and DFT then relaxed. One cell's values scatter about the glass's. Springs hindered gas molecules from forming while it was hot, and where there is Si they also hinder any O from bonding to C or H. The density is an input. So fast a quench leaves far more dangling bonds than a real film has, and the composition may really crystallise or unmix. VASP then calculated the cells in r²SCAN+rVV10 at one k-point, without spin. A learned potential proposes how the ions follow a strain or a field, and directions in which it slides are pinned. That can leave one cell's modulus a fifth too high. The moduli are Voigt's averages, an upper bound. Neighbours are counted within 0.4 Å of the sum of their covalent radii but not across four-membered rings, and their means are over the atoms other than hydrogen. The mean bond length averages each kind of bond's median, and leaves out bonds to hydrogen. The formation energy is from the elements' crystals and molecules, with no correction. The electrons' responses are plain r²SCAN's. The spectrum is of independent electrons on a finer mesh, with the empty bands raised by HSE06's shift. The index is at 633 nm, from ε∞ in a finite field, with that spectrum's dispersion.", "check_against_measurements": {"summary": "Against measurements on deposited films, at their measured densities, this method's mean error, and its root-mean-square error in a change, were: Young's modulus 15% high and 31% (9 cases, and 4 with no value); index 31% high and 76% (10 cases, and 7 with no value); dielectric constant κ 4% low and 23% (13 cases, and 1 with no value). Over amorphous materials of all sorts, they were 1% high and 2% for 50 bond lengths, and 1% high and 13% for 53 coordination numbers. The index did no better than predicting no change. No formation energy or thermal conductivity was compared.", "properties": {"Young's modulus": {"bar": "missed, with an error in a change of 31%, against a bar of 22% and 143% for predicting no change", "least_change_taken_as_resolved": "37%"}, "dielectric constant κ": {"bar": "missed, with an error in a change of 23%, against a bar of 15% and 40% for predicting no change", "least_change_taken_as_resolved": "27%"}, "mean bond length": {"bar": "missed, with an error in a change of 2.7% among films, against a bar of 2% and 22% for predicting no change", "least_change_taken_as_resolved": "4%"}, "mean coordination number": {"bar": "missed, with an error in a change of 13% (15% among films), against a bar of 10% and 69% for predicting no change", "least_change_taken_as_resolved": "17%"}}, "failed": {"refractive index": "an error in a change of 76%, against a bar of 3.5% and 18% for predicting no change"}}, "caution": "Some of these results are doubtful; see the notes after them.", "atoms_in_the_cell": {"C": 70, "H": 8, "N": 12, "Si": 18}, "density_g_per_cm3": 2.891, "youngs_modulus_gpa": 343.667, "mean_coordination": 3.56, "mean_bond_length_angstrom": 1.638, "formation_energy_ev_per_atom": 0.248, "pressure_gpa": 7.146, "bulk_modulus_gpa": 219.58, "shear_modulus_gpa": 138.67, "hse06_gap_between_levels_at_gamma_ev": 0.24, "failures": ["It gave no response to a field. Its gap in r²SCAN is under 0.25 eV, which is too narrow for a finite field."], "structure_from_the_learned_potential": {"cubic_cell_side_angstrom": 9.563, "positions_angstrom": {"C": [[0.32, 6.507, 5.619], [6.12, 5.564, 1.996], [7.247, 2.996, 8.059], [5.387, 3.304, 5.449], [3.7, 1.578, 8.033], [6.931, 1.669, 4.651], [5.748, 3.079, 7.896], [5.649, 0.916, 6.629], [5.103, 8.977, 6.108], [5.513, 5.416, 6.776], [1.132, 2.122, 7.34], [2.144, 8.089, 0.046], [6.378, 3.621, 3.334], [1.492, 5.685, 4.883], [4.219, 7.069, 2.245], [3.746, 8.836, 6.81], [6.707, 6.513, 1.119], [5.376, 4.06, 4.214], [5.728, 1.076, 9.343], [5.848, 5.903, 8.153], [5.465, 0.664, 2.313], [0.443, 7.211, 7.986], [5.554, 3.919, 6.632], [2.977, 2.498, 8.817], [2.895, 7.688, 6.192], [2.737, 4.313, 1.178], [1.636, 2.778, 8.469], [6.269, 6.469, 5.885], [6.683, 4.321, 2.186], [7.733, 0.46, 4.992], [0.86, 3.691, 9.212], [9.303, 2.404, 6.752], [1.761, 0.932, 6.906], [2.981, 6.918, 7.55], [5.187, 1.614, 7.984], [0.247, 5.704, 2.644], [9.405, 4.387, 3.522], [3.589, 3.256, 0.451], [4.12, 2.315, 1.428], [7.277, 2.542, 3.675], [4.435, 5.144, 3.794], [0.151, 6.178, 7.035], [9.012, 5.457, 0.283], [6.117, 7.86, 6.643], [1.781, 7.003, 8.588], [9.225, 4.445, 8.733], [3.665, 8.125, 9.538], [5.616, 7.496, 8.028], [5.125, 1.337, 1.088], [0.378, 5.272, 1.262], [6.908, 0.159, 9.241], [9.399, 3.88, 6.177], [1.24, 5.04, 3.55], [3.251, 7.453, 3.104], [4.97, 5.932, 2.674], [8.167, 1.953, 7.693], [4.542, 7.675, 0.964], [0.761, 0.024, 6.354], [7.089, 5.407, 8.689], [9.472, 4.871, 7.311], [3.069, 0.617, 7.212], [7.789, 4.186, 8.409], [5.597, 1.825, 5.347], [4.102, 7.904, 8.113], [5.954, 7.552, 0.685], [7.728, 5.982, 0.227], [1.326, 4.318, 0.782], [6.518, 8.197, 9.072], [8.707, 4.432, 4.879], [8.069, 0.512, 8.152]], "H": [[7.501, 7.742, 8.897], [1.843, 7.714, 1.032], [3.531, 2.959, 5.139], [2.768, 0.706, 1.403], [5.768, 6.571, 4.922], [1.8, 6.047, 9.11], [3.102, 5.327, 0.938], [7.462, 3.98, 1.513]], "N": [[6.559, 9.453, 2.447], [0.835, 8.398, 3.845], [8.91, 1.536, 1.415], [7.777, 7.295, 3.818], [2.982, 0.481, 4.346], [3.656, 2.478, 2.72], [1.989, 0.59, 2.058], [9.032, 8.569, 1.588], [5.273, 8.907, 4.666], [1.292, 9.326, 9.27], [2.612, 3.185, 4.746], [0.499, 1.798, 3.923]], "Si": [[6.866, 8.724, 4.003], [3.535, 5.173, 7.223], [2.32, 8.91, 3.252], [7.165, 9.47, 6.654], [4.733, 4.324, 8.94], [9.249, 7.496, 2.925], [9.364, 1.136, 5.319], [1.181, 8.087, 5.517], [4.621, 0.845, 3.983], [2.918, 4.161, 3.076], [1.797, 4.18, 5.952], [8.021, 6.138, 5.11], [2.188, 1.811, 3.652], [0.577, 0.313, 1.149], [3.219, 6.516, 4.68], [7.793, 0.166, 1.316], [0.128, 8.993, 8.021], [8.948, 2.596, 2.881]]}}, "structure_relaxed_by_dft": {"cubic_cell_side_angstrom": 9.563, "positions_angstrom": {"C": [[0.236, 6.532, 5.619], [6.124, 5.545, 1.966], [7.267, 3.001, 8.016], [5.369, 3.282, 5.43], [3.715, 1.582, 8.045], [6.936, 1.662, 4.653], [5.763, 3.077, 7.87], [5.647, 0.899, 6.631], [5.097, 8.964, 6.132], [5.494, 5.408, 6.768], [1.137, 2.096, 7.386], [2.138, 8.083, 0.057], [6.367, 3.596, 3.312], [1.477, 5.711, 4.897], [4.244, 7.077, 2.249], [3.749, 8.839, 6.833], [6.717, 6.512, 1.109], [5.375, 4.04, 4.187], [5.726, 1.1, 9.351], [5.836, 5.882, 8.171], [5.393, 0.653, 2.317], [0.451, 7.216, 7.973], [5.577, 3.909, 6.604], [2.991, 2.493, 8.842], [2.893, 7.699, 6.213], [2.763, 4.371, 1.153], [1.638, 2.748, 8.51], [6.238, 6.464, 5.897], [6.69, 4.3, 2.152], [7.742, 0.454, 4.985], [0.858, 3.673, 9.243], [9.335, 2.404, 6.8], [1.777, 0.928, 6.921], [2.974, 6.914, 7.567], [5.196, 1.626, 7.982], [0.256, 5.717, 2.645], [9.407, 4.386, 3.532], [3.618, 3.314, 0.441], [4.088, 2.329, 1.417], [7.288, 2.535, 3.684], [4.437, 5.146, 3.782], [0.137, 6.186, 7.048], [9.018, 5.452, 0.29], [6.107, 7.845, 6.656], [1.783, 6.998, 8.613], [9.238, 4.447, 8.743], [3.674, 8.136, 9.544], [5.61, 7.485, 8.035], [5.079, 1.332, 1.088], [0.394, 5.295, 1.263], [6.893, 0.156, 9.233], [9.461, 3.861, 6.206], [1.242, 5.067, 3.558], [3.236, 7.431, 3.087], [4.988, 5.939, 2.661], [8.192, 1.97, 7.722], [4.558, 7.701, 0.97], [0.773, 0.029, 6.353], [7.121, 5.425, 8.651], [9.544, 4.871, 7.331], [3.083, 0.616, 7.22], [7.809, 4.211, 8.36], [5.609, 1.806, 5.343], [4.102, 7.9, 8.122], [5.968, 7.554, 0.68], [7.745, 5.992, 0.205], [1.354, 4.358, 0.768], [6.518, 8.199, 9.063], [8.718, 4.405, 4.892], [8.055, 0.518, 8.158]], "H": [[7.499, 7.746, 8.872], [1.853, 7.71, 1.051], [3.552, 3.015, 5.142], [2.753, 0.669, 1.398], [5.743, 6.554, 4.926], [1.79, 6.046, 9.144], [3.12, 5.39, 0.932], [7.502, 3.969, 1.512]], "N": [[6.533, 9.481, 2.454], [0.825, 8.378, 3.849], [8.904, 1.547, 1.416], [7.746, 7.276, 3.792], [2.963, 0.457, 4.362], [3.539, 2.502, 2.664], [1.979, 0.567, 2.061], [9.013, 8.587, 1.604], [5.269, 8.857, 4.683], [1.295, 9.313, 9.279], [2.625, 3.2, 4.736], [0.513, 1.788, 3.92]], "Si": [[6.865, 8.715, 3.998], [3.513, 5.165, 7.228], [2.302, 8.889, 3.248], [7.168, 9.469, 6.656], [4.749, 4.31, 8.896], [9.237, 7.491, 2.925], [9.366, 1.138, 5.323], [1.169, 8.075, 5.526], [4.605, 0.771, 4.031], [2.904, 4.206, 3.056], [1.785, 4.197, 5.925], [7.993, 6.109, 5.094], [2.206, 1.813, 3.663], [0.566, 0.313, 1.152], [3.218, 6.528, 4.694], [7.769, 0.191, 1.312], [0.134, 9.021, 8.018], [8.954, 2.597, 2.881]]}}, "notes_on_the_results": {"known_limit": "A later test found that the cells of amorphous C₆₅Si₁₇N₁₁H₇ at 2.891 g/cm³ (a packing of 96) have partly unmixed. On average, C is 86% of the atoms in a cell's richer half and 41% in the other, where a random mix would give about 73% and 57%. The means over the cells may therefore depend on their size, and needn't be a uniform film's. "}, "run_times": ["melt and quenches on learned NEPs in LAMMPS, and an anneal on PET-MAD-S 1.6, 6 runs (101 to 108 atoms): 5,092 to 5,454 s each on 4 vCPUs (AMD EPYC).", "r²SCAN+rVV10 relaxation in VASP, 6 runs (101 to 108 atoms): 222 to 753 s each on 16 vCPUs (AMD EPYC, Intel Xeon).", "r²SCAN response to a field in VASP (103 atoms): 1,079 s on 16 vCPUs (AMD EPYC).", "r²SCAN+rVV10 force constants in VASP (103 atoms): 549 s on 16 vCPUs (AMD EPYC).", "r²SCAN+rVV10 elastic constants in VASP, 6 runs (101 to 108 atoms): 360 to 681 s each on 16 vCPUs (AMD EPYC, Intel Xeon).", "HSE06 levels in VASP, 4 runs (101 to 108 atoms): 45 to 105 s each on 16 vCPUs (AMD EPYC, Intel Xeon).", "r²SCAN optical spectrum in VASP, 4 runs (101 to 108 atoms): 204 to 394 s each on 16 vCPUs (AMD EPYC, Intel Xeon).", "r²SCAN response to a field in VASP, with no result, 3 runs: 48 to 3,391 s each on 16 vCPUs (AMD EPYC)."]}